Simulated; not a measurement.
{"formula": "K4ZnP2", "space_group": "R-3m", "property": "infrared spectrum", "method": {"name": "r²SCAN+rVV10, from the harmonic vibrations at Γ and the Born charges, with the response to a field in r²SCAN", "program": "dft", "known_error": "In our tests of r²SCAN on 200 measured infrared and Raman lines of 41 crystals, half of the frequencies were within 1.6% and nine in ten within 7%, soft ones worst, but no intensity was compared with a measurement."}, "notes": ["By symmetry, the optical modes are 3A1g + 3Eg, seen in Raman spectra alone; and 3A2u + 3Eu, seen in infrared spectra alone.", "Only a few kinds of bond are examined in naming a mode's motion, so it may also stretch others.", "The lines are at their harmonic, transverse frequencies. Stability away from Γ wasn't calculated. Intensities are areas, averaged over directions and for a mole of the formula as it's written. A relative one has the largest as 100, and is null where symmetry forbids the line. Brackets give the direction of the field that is absorbed. Only the main shares of the kinetic energy are given.", "The remaining notes are on the crystal's structure and ground state.", "The gap in r²SCAN+rVV10 is typically 20 to 30% too narrow, by our tests."], "caution": "Some of these results are doubtful; see the notes after them.", "structure": {"cell": {"a": 5.591, "c": 25.972}, "sites": [["K", "6c", 0, 0, 0.2084], ["K", "6c", 0, 0, 0.384], ["Zn", "3a", 0, 0, 0], ["P", "6c", 0, 0, 0.0844]], "relaxed_in": "r²SCAN+rVV10", "starting_structure": "a measured one from the Crystallography Open Database"}, "values": {"infrared_active_lines": 6, "strongest_line_cm-1": 423, "its_intensity_km_per_mol": 532, "total_intensity_km_per_mol": 1289, "highest_polar_longitudinal_frequency_cm-1": 449, "lines": [{"frequency_cm-1": 52, "symmetry": "Eg", "relative_intensity": null, "raman_active": true, "kinetic_energy": "K 59%, P 41%"}, {"frequency_cm-1": 74, "symmetry": "A2u (∥ c)", "relative_intensity": 13, "raman_active": false, "kinetic_energy": "K 71%, Zn 16%"}, {"frequency_cm-1": 78, "symmetry": "A1g", "relative_intensity": null, "raman_active": true, "kinetic_energy": "K 100%"}, {"frequency_cm-1": 100, "symmetry": "Eu (⊥ c)", "relative_intensity": 8, "raman_active": false, "kinetic_energy": "K 66%, Zn 33%"}, {"frequency_cm-1": 120, "symmetry": "A1g", "relative_intensity": null, "raman_active": true, "kinetic_energy": "K 100%"}, {"frequency_cm-1": 123, "symmetry": "Eg", "relative_intensity": null, "raman_active": true, "kinetic_energy": "K 94%"}, {"frequency_cm-1": 130, "symmetry": "Eu (⊥ c)", "relative_intensity": 8, "raman_active": false, "kinetic_energy": "K 61%, Zn 39%"}, {"frequency_cm-1": 133, "symmetry": "A2u (∥ c)", "relative_intensity": 27, "raman_active": false, "kinetic_energy": "K 73%"}, {"frequency_cm-1": 158, "symmetry": "Eg", "relative_intensity": null, "raman_active": true, "kinetic_energy": "P 53%, K 47%"}, {"frequency_cm-1": 166, "symmetry": "Eu (⊥ c)", "relative_intensity": 87, "raman_active": false, "kinetic_energy": "P 78%, K 18%", "motion": "bends ZnP₂ groups"}, {"frequency_cm-1": 354, "symmetry": "A1g", "relative_intensity": null, "raman_active": true, "kinetic_energy": "P 100%", "motion": "stretches Zn–P symmetrically"}, {"frequency_cm-1": 423, "symmetry": "A2u (∥ c)", "relative_intensity": 100, "raman_active": false, "kinetic_energy": "P 54%, Zn 46%", "motion": "stretches Zn–P antisymmetrically"}]}, "measured": ["The measured highest infrared-active phonon that isn't an LO mode is 415 cm⁻¹, the highest infrared-active mode, by far-infrared spectroscopy, on a powder pressed in polyethylene (Eisenmann and Somer, Zeitschrift für Naturforschung B, 1989).", "A measured frequency includes anharmonicity, which a harmonic one leaves out, and a mode that the measurement doesn't see can lie higher."], "ground_state": {"method": "r²SCAN+rVV10", "program": "dft", "energy_above_hull_meV_per_atom": 0, "magnetic_order": "none"}, "notes_on_the_results": {"notes": ["The second strongest line, at 166 cm⁻¹, is 87% as strong as the strongest, so a small error could make them change places.", "The Born charges, as means over directions and each element's atoms, are 0.99 for K, 0.28 for Zn and −2.11 for P. A line's dipole needn't follow from the mean Born charges, since their principal values run from 0.72 to 1.31 for K, from −0.57 to 1.99 for Zn and from −3.02 to −1.66 for P."]}, "run_times": {"this_property": ["r²SCAN+rVV10 finite-difference Γ-point phonons with their ground state (7 atoms, 108 k-points): 13 s on 16 vCPUs (AMD EPYC).", "r²SCAN DFPT permittivity and Born charges with their ground state (7 atoms, 108 k-points, further k-points of its own for the field's response): 15 s on 16 vCPUs (AMD EPYC).", "Together these used 7.5 vCPU-minutes."]}}